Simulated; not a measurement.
{"formula": "Ba2InNbO6", "space_group": "Fm-3m", "property": "core-level binding energy in X-ray photoemission", "of": {"line": "O 1s"}, "method": {"name": "HSE06 without the valence electrons' spin–orbit coupling, with a core electron taken out of one atom in a supercell of 40 atoms, and the valence electrons relaxed (ΔSCF)", "program": "dft", "known_error": "In our tests without moments, this calculation in HSE06 missed 25 measured lines of B to Ti by 0.45 eV on average, mostly on the low side."}, "notes": ["The hole leaves the supercell charged. The DFT code adds 0.54 eV for its periodic images, with the electrons' permittivity of 4.5 that it gives in r²SCAN.", "Counted from the valence band's top, an energy tells as much of that top as of the atom's charge, and a spectrum that is counted from the Fermi level would lie higher.", "The energies are the calculation's own, with no measured line to set their scale. In the supercell, the DFT code's search for a lower state of the electrons was off. Satellites, vibrations and surfaces are left out.", "The remaining notes are on the crystal's structure and ground state.", "In a wide-gap oxide of Ti, V, Nb, Ta, Mo or W, the gap in r²SCAN is typically 0 to 15% below the measured edge of absorption, by our tests."], "values": {"binding_energy_from_the_valence_band_top_eV": 526.17, "counted_from": "the valence band's top"}, "structure": {"cell": {"a": 8.307}, "sites": [["Ba", "8c", 0.25, 0.25, 0.25], ["In", "4a", 0, 0, 0], ["Nb", "4b", 0.5, 0.5, 0.5], ["O", "24e", 0.2603, 0, 0]], "relaxed_in": "r²SCAN", "starting_structure": "a calculated one from the Materials Project"}, "ground_state": {"method": "r²SCAN", "program": "dft", "energy_above_hull_meV_per_atom": 0, "magnetic_order": "none"}, "notes_on_the_results": {"notes": ["The same calculation in plain r²SCAN gives 527.57 eV. Part of that difference is the core's own, and alike in all of the element's crystals."]}, "run_times": {"this_property": ["HSE06 single point (10 atoms, 32 k-points): 6 s on 16 vCPUs (AMD EPYC).", "r²SCAN DFPT permittivity and Born charges with their ground state (10 atoms, 4×4×4 k-mesh, 4×4×4 k-mesh for the density and further k-points of its own for the field's response): 6 s on 4 vCPUs (AMD EPYC).", "pydefect, image-charge correction: 2 s on 4 vCPUs (Intel Xeon).", "HSE06 ΔSCF core-level binding energy from a ground state and a spin-polarised core-hole run (40 atoms, 2×2×2 k-mesh): 4.5 min on 16 vCPUs (AMD EPYC).", "r²SCAN single point (10 atoms, 32 k-points): 3 s on 4 vCPUs (AMD EPYC).", "r²SCAN ΔSCF core-level binding energy from a ground state and a spin-polarised core-hole run (40 atoms, 2×2×2 k-mesh): 17 s on 16 vCPUs (AMD EPYC).", "Together these used 79 vCPU-minutes."]}}